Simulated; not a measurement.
{"formula": "Hf2ZrNiPd3As4", "space_group": "Pm", "property": "relaxed structure and formation energy", "method": {"name": "r²SCAN", "program": "dft", "known_error": "On compounds other than oxides and halides in our tests, it missed measured formation enthalpies by 0.06 eV per atom and volumes by 1.6% on average. Its competing phases and elements may have used any of our builds. Put on one zero, their energies agreed within 0.13 meV per atom in nine of ten, but about one magnetic run in fifty ended in another state."}, "notes": ["A learned potential took the relaxation's first steps, and DFT finished it. No distortion of lower symmetry was looked for, except any that an order of spins or orbitals brings, so the crystal may be unstable against one.", "The values with spin–orbit coupling rest on a further run, with no atom moved. All the others leave it out.", "The hull is built from a list of measured and predicted phases of these elements, in the same method. Most of those were relaxed by a learned potential and then loosely by DFT, which in a few left the potential's cell as it was.", "In our tests the cohesive energies of 22 transition metals missed by 0.4 eV per atom on average, and a compound carries its elements' errors in proportion.", "The states at the Fermi level are averaged over about 0.1 eV.", "A label such as Hf1 counts that element's sites, in the structure's order.", "The formation energy is relative to hcp Hf, ω-Zr (lower in r²SCAN than its usual form), ferromagnetic fcc Ni, fcc Pd (ferromagnetic in r²SCAN, unlike the real metal; the moments lower that metal by about 10 meV per Pd atom) and black As (not its usual form).", "Our list of phases has no other structure of this formula, so none was compared."], "structure": {"cell": {"a": 6.59, "b": 3.882, "c": 7.515, "beta": 90.2}, "sites": [["Hf", "1a", 0, 0, 0], ["Hf", "1b", 0.4368, 0.5, 0.5178], ["Zr", "1a", 0.5108, 0, 0.1364], ["Ni", "1a", 0.5954, 0, 0.7663], ["Pd", "1a", 0.1071, 0, 0.3856], ["Pd", "1b", 0.3427, 0.5, 0.8834], ["Pd", "1b", 0.8141, 0.5, 0.2577], ["As", "1a", 0.203, 0, 0.7011], ["As", "1a", 0.7157, 0, 0.4665], ["As", "1b", 0.2191, 0.5, 0.1981], ["As", "1b", 0.7335, 0.5, 0.9147]], "relaxed_in": "r²SCAN", "before_relaxation": {"source": "a calculated one from the Open Quantum Materials Database", "space_group": "Pm", "cell": {"a": 6.612, "b": 3.913, "c": 7.591, "beta": 90.1}, "sites": [["Hf", "1a", 0, 0, 0], ["Hf", "1b", 0.4372, 0.5, 0.5138], ["Zr", "1a", 0.5113, 0, 0.1351], ["Ni", "1a", 0.5952, 0, 0.7623], ["Pd", "1a", 0.1124, 0, 0.3838], ["Pd", "1b", 0.3398, 0.5, 0.8782], ["Pd", "1b", 0.817, 0.5, 0.2592], ["As", "1a", 0.1987, 0, 0.6986], ["As", "1a", 0.7182, 0, 0.4641], ["As", "1b", 0.2191, 0.5, 0.1939], ["As", "1b", 0.7316, 0.5, 0.9165]]}}, "values": {"formation_energy_eV_per_atom": -0.851, "energy_above_hull_meV_per_atom": 18, "cohesive_energy_eV_per_atom": 5.11, "band_gap_eV": 0.0, "states_at_fermi_level_per_eV_per_atom": 0.11, "unenhanced_sommerfeld_coefficient_mJ_per_K2_per_mol_of_atoms": 0.26, "density_g_per_cm3": 9.72, "volume_Å3_per_atom": 17.48, "magnetic_order": "none", "formation_energy_with_spin_orbit_eV_per_atom": -0.848, "band_gap_with_spin_orbit_eV": 0.0, "states_at_fermi_level_with_spin_orbit_per_eV_per_atom": 0.11, "dimensions_of_bonding": 3, "is_polar": true, "nearest_neighbours_Å": {"Ni–As": 2.39, "Pd–As": 2.45, "Hf–As": 2.62, "Zr–As": 2.77}, "neighbours": {"Hf1": "5 As (1 at 2.62, 2 at 2.69 and 2 at 2.84 Å), 5 Pd (1 at 2.98, 2 at 3.01 and 2 at 3.11 Å), 1 Ni at 3.19 Å and 2 Zr at 3.39 and 3.52 Å", "Hf2": "5 As (2 at 2.70, 1 at 2.79 and 2 at 2.84 Å), 4 Pd (1 at 2.82, 2 at 3.08 and 1 at 3.17 Å), 2 Ni at 2.89 Å and 2 Zr at 3.50 Å [1 more As at 3.56 Å]", "Zr": "5 As (2 at 2.77, 1 at 2.82 and 2 at 2.95 Å), 1 Ni at 2.84 Å, 5 Pd (4 at 2.93 and 1 at 3.26 Å) and 4 Hf (1 at 3.39, 2 at 3.50 and 1 at 3.52 Å)", "Ni": "4 As (1 at 2.39, 2 at 2.42 and 1 at 2.63 Å), 2 Pd at 2.71 Å, 1 Zr at 2.84 Å and 3 Hf (2 at 2.89 and 1 at 3.19 Å) [NiAs₄ tetrahedron, uneven bonds, angles 99 to 117°]", "Pd1": "4 As (1 at 2.45, 2 at 2.51 and 1 at 2.65 Å), 2 Pd at 2.90 Å, 3 Hf (1 at 2.98 and 2 at 3.08 Å) and 1 Zr at 3.26 Å [PdAs₄ tetrahedron, angles 91 to 118°]", "Pd2": "4 As (1 at 2.50, 2 at 2.55 and 1 at 2.59 Å), 2 Ni at 2.71 Å, 3 Hf (1 at 2.82 and 2 at 3.11 Å) and 2 Zr at 2.93 Å [PdAs₄ tetrahedron, angles 99 to 114°]", "Pd3": "4 As (2 at 2.58, 1 at 2.63 and 1 at 2.71 Å), 2 Pd at 2.90 Å, 2 Zr at 2.93 Å and 3 Hf (2 at 3.01 and 1 at 3.17 Å)", "As1": "3 Pd (1 at 2.45 and 2 at 2.55 Å), 3 Hf (1 at 2.62 and 2 at 2.84 Å) and 1 Ni at 2.63 Å", "As2": "1 Ni at 2.39 Å, 3 Pd (2 at 2.58 and 1 at 2.65 Å), 2 Hf at 2.70 Å and 1 Zr at 2.82 Å", "As3": "4 Pd (1 at 2.50, 2 at 2.51 and 1 at 2.71 Å), 2 Zr at 2.77 Å and 3 Hf (1 at 2.79 and 2 at 2.84 Å)", "As4": "2 Ni at 2.42 Å, 2 Pd at 2.59 and 2.63 Å, 2 Hf at 2.69 Å and 2 Zr at 2.95 Å"}, "shortest_distances_of_other_pairs_Å": {"Hf–Hf": 3.88, "Zr–Zr": 3.88, "Ni–Ni": 3.88}, "lowest_mixture_of_other_formulas": [{"formula": "Hf3Pd4As4", "space_group": "Pm", "share_of_atoms": 0.651, "formation_energy_eV_per_atom": -0.847, "structure_is_from": "OQMD"}, {"formula": "Zr2Ni3As3", "space_group": "Pnma", "share_of_atoms": 0.242, "formation_energy_eV_per_atom": -0.861, "structure_is_from": "OQMD"}, {"formula": "Zr3Pd4As4", "space_group": "Pm", "share_of_atoms": 0.064, "formation_energy_eV_per_atom": -0.934, "structure_is_from": "OQMD"}, {"formula": "ZrAs", "space_group": "P6_3/mmc", "share_of_atoms": 0.026, "formation_energy_eV_per_atom": -1.332, "structure_is_from": "the Materials Project"}, {"formula": "HfPd3", "space_group": "P6_3/mmc", "share_of_atoms": 0.017, "formation_energy_eV_per_atom": -0.881, "structure_is_from": "the Materials Project"}], "energy_above_that_mixture_meV_per_atom": 18}, "notes_on_the_results": {"notes": ["Through its 5 As, Hf1 shares edges with 2 Hf, 2 Zr, 1 Ni and 5 Pd, and corners with 4 Hf (Hf–As–Hf 134 to 135°), 4 Zr, 3 Ni and 5 Pd. Through its 5 As, Hf2 shares edges with 2 Hf, 2 Zr, 2 Ni and 4 Pd, and corners with 4 Hf (Hf–As–Hf 134 to 135°) and 8 Pd. Through its 5 As, Zr shares edges with 4 Hf, 2 Zr, 1 Ni and 5 Pd, and corners with 4 Hf, 3 Ni and 5 Pd. Through its 4 As, Ni shares edges with 3 Hf, 1 Zr and 2 Pd, and corners with 3 Hf, 3 Zr, 2 Ni (Ni–As–Ni 107°) and 6 Pd. Through its 4 As, Pd1 shares edges with 3 Hf, 1 Zr and 2 Pd, and corners with 5 Hf, 3 Zr, 2 Ni and 6 Pd (Pd–As–Pd 101 to 129°). Through its 4 As, Pd2 shares edges with 3 Hf, 2 Zr and 2 Ni, and corners with 5 Hf and 8 Pd (Pd–As–Pd 99 to 129°). Through its 4 As, Pd3 shares edges with 3 Hf, 2 Zr and 2 Pd, and corners with 3 Hf, 2 Zr, 4 Ni and 4 Pd (Pd–As–Pd 98 to 119°).", "No lower state came from starting with parallel or opposed spins.", "It has no gap, as the valence and conduction bands overlap, by at least 0.22 eV.", "With spin–orbit coupling it has no gap, as the valence and conduction bands overlap by at least 0.20 eV. Without it there is none, as they overlap by at least 0.22 eV. The two overlaps come from different k-points, so a change in them needn't all be the coupling's."]}, "run_times": {"relaxation_and_ground_state": ["The learned potential PET-OMat, first guess at the structure, which DFT may not use (11 atoms): 10 s on 4 vCPUs (AMD EPYC).", "r²SCAN single point, 5 runs (11 atoms): from 25 s (180 k-points, light settings) to 40 s (192 k-points, light settings) on 4 vCPUs (AMD EPYC), summing to 2.6 min.", "r²SCAN single point, 8 runs: from 13 s (11 atoms, 168 k-points, spin-polarised, light settings) to 42 s (22 atoms, 96 k-points, spin-polarised, light settings) on 16 vCPUs (AMD EPYC), summing to 3.7 min.", "r²SCAN relaxation (11 atoms, 210 k-points, 6 steps): 31 s on 16 vCPUs (AMD EPYC).", "r²SCAN single point with band energies, 4 runs (11 atoms, 240 k-points): from 19 s (bands at 35 k-points) to 80 s (bands at 1,081 k-points) on 16 vCPUs (AMD EPYC), summing to 2.7 min.", "r²SCAN single point with density of states (11 atoms, 96 k-points, 768-point k-mesh for the density of states): 21 s on 16 vCPUs (AMD EPYC).", "r²SCAN+SOC single point with density of states (11 atoms, 96 k-points, 768-point k-mesh for the density of states): 86 s on 16 vCPUs (AMD EPYC).", "r²SCAN+SOC single point with band energies (11 atoms, 96 k-points, bands at 14 k-points): 29 s on 16 vCPUs (AMD EPYC).", "Together these used 2.6 vCPU-hours."]}}